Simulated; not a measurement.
{"formula": "CoPd3Pt4", "space_group": "I4/mmm", "property": "Bader charges", "method": {"name": "r²SCAN, with Bader's analysis of the density", "program": "our DFT code", "known_error": "In our tests on over 100 crystals, our DFT code's and VASP's mean charges of an element differed by 0.01 e in the median, and by about 0.3 e at most, in perchlorates, where our DFT code's match a calculation with all the electrons."}, "notes": ["Sites are numbered by element in the order of the structure's list, and are given only where an element's atoms differ by 0.05 e or more.", "A Bader charge is not an oxidation state: in a salt it's usually smaller, and in an alloy it also counts how the atoms share the space.", "Our own script averages the atoms' charges, and gives any maximum of the density on a bond between two like atoms of a non-metal or metalloid to those atoms.", "Electrons between the atoms, as in an electride, count as an atom's unless the density has a maximum there.", "The values leave out spin–orbit coupling.", "The remaining notes are on the crystal's structure and ground state.", "r²SCAN puts the magnetic metals Cr, Fe and Co too low in energy beside many of their compounds, so one that has been made can seem unstable, most of all where that element is among its competing phases.", "r²SCAN can give a metal moments that are too large, or that the real one lacks, and can choose the wrong order."], "values": {"mean_charges_e": {"Co": 0.76, "Pd": 0.08, "Pt": -0.25}, "charges_of_unlike_sites_e": {"Pd1": 0.03, "Pd2": 0.11}, "mean_basin_volumes_Å3": {"Co": 10.0, "Pd": 14.1, "Pt": 16.5}}, "structure": {"cell": {"a": 3.877, "c": 15.713}, "sites": [["Co", "2a", 0, 0, 0], ["Pd", "2b", 0, 0, 0.5], ["Pd", "4e", 0, 0, 0.2519], ["Pt", "8g", 0, 0.5, 0.1212]], "relaxed_in": "r²SCAN", "starting_structure": "a calculated one from the Alexandria database"}, "ground_state": {"method": "r²SCAN", "program": "our DFT code", "energy_above_hull_meV_per_atom": 10, "magnetic_order": "ferromagnetic"}, "run_times": {"this_property": ["Our DFT code, r²SCAN single point with Bader charges (8 atoms, 784 k-points, spin-polarised): 18 s on 16 vCPUs (Intel Xeon)."]}}